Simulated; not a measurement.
{"formula": "Sr4LaTe5", "space_group": "I4/mmm", "property": "relaxed structure and formation energy", "method": {"name": "r²SCAN+rVV10", "program": "dft", "known_error": "On compounds with a large volume per atom in our tests, it missed measured formation enthalpies by 0.06 eV per atom and volumes by 1.7% on average. Its competing phases and elements may have used one too. Put on one zero, their energies agreed within 0.13 meV per atom in nine of ten, but about one magnetic run in fifty ended in another state."}, "notes": ["A learned potential took the relaxation's first steps, and DFT finished it. No distortion of lower symmetry was looked for, except any that an order of spins or orbitals brings, so the crystal may be unstable against one.", "The values with spin–orbit coupling rest on a further run, with no atom moved. All the others leave it out.", "The hull is built from a list of measured and predicted phases of these elements, in the same method. Most of those were relaxed by a learned potential and then loosely by DFT, which in a few left the potential's cell as it was.", "The states at the Fermi level are averaged over about 0.1 eV.", "A label such as Sr1 counts that element's sites, in the structure's order.", "The formation energy is relative to fcc Sr (ferromagnetic in r²SCAN+rVV10, unlike the real metal; the moments lower that metal by about 8 meV per Sr atom), double hcp La and trigonal Te.", "Our list of phases has no other structure of this formula, so none was compared."], "structure": {"cell": {"a": 4.667, "c": 33.144}, "sites": [["Sr", "4e", 0, 0, 0.1997], ["Sr", "4e", 0, 0, 0.4005], ["La", "2a", 0, 0, 0], ["Te", "2b", 0, 0, 0.5], ["Te", "4e", 0, 0, 0.0987], ["Te", "4e", 0, 0, 0.3003]], "relaxed_in": "r²SCAN+rVV10", "before_relaxation": {"source": "a calculated one from the Alexandria database", "space_group": "I4/mmm", "cell": {"a": 4.697, "c": 33.373}, "sites": [["Sr", "4e", 0, 0, 0.1996], ["Sr", "4e", 0, 0, 0.4006], ["La", "2a", 0, 0, 0], ["Te", "2b", 0, 0, 0.5], ["Te", "4e", 0, 0, 0.0983], ["Te", "4e", 0, 0, 0.3004]]}}, "values": {"formation_energy_eV_per_atom": -1.981, "energy_above_hull_meV_per_atom": 19, "cohesive_energy_eV_per_atom": 4.43, "band_gap_eV": 0.0, "states_at_fermi_level_per_eV_per_atom": 0.21, "unenhanced_sommerfeld_coefficient_mJ_per_K2_per_mol_of_atoms": 0.5, "density_g_per_cm3": 5.19, "volume_Å3_per_atom": 36.1, "magnetic_order": "none", "formation_energy_with_spin_orbit_eV_per_atom": -1.974, "band_gap_with_spin_orbit_eV": 0.0, "states_at_fermi_level_with_spin_orbit_per_eV_per_atom": 0.21, "dimensions_of_bonding": 3, "is_polar": false, "nearest_neighbours_Å": {"La–Te": 3.27, "Sr–Te": 3.3}, "neighbours": {"Sr1": "6 Te (4 at 3.30, 1 at 3.33 and 1 at 3.35 Å) [SrTe₆ octahedron]", "Sr2": "6 Te (5 at 3.30 and 1 at 3.32 Å) [SrTe₆ octahedron]", "La": "6 Te (2 at 3.27 and 4 at 3.30 Å) [LaTe₆ octahedron]", "Te1": "2 Sr at 3.30 Å and 4 La at 3.30 Å", "Te2": "1 La at 3.27 Å and 5 Sr (4 at 3.30 and 1 at 3.35 Å)", "Te3": "6 Sr (4 at 3.30, 1 at 3.32 and 1 at 3.33 Å)"}, "lowest_mixture_of_other_formulas": [{"formula": "SrTe", "space_group": "Fm-3m", "share_of_atoms": 0.8, "formation_energy_eV_per_atom": -2.04, "structure_is_from": "the Materials Project"}, {"formula": "LaTe", "space_group": "Fm-3m", "share_of_atoms": 0.2, "formation_energy_eV_per_atom": -1.842, "structure_is_from": "the Materials Project"}], "energy_above_that_mixture_meV_per_atom": 19}, "notes_on_the_results": {"notes": ["Through its 6 Te, Sr1 shares edges with 12 Sr, and corners with 5 Sr (Sr–Te–Sr 180°) and 1 La. Through its 6 Te, Sr2 shares edges with 8 Sr and 4 La, and corners with 6 Sr (Sr–Te–Sr 179 to 180°). Through its 6 Te, La shares edges with 8 Sr and 4 La, and corners with 2 Sr and 4 La (La–Te–La 180°).", "The relaxed crystal is itself among the listed phases, one from Alexandria.", "No lower state came from starting with parallel or opposed spins."]}, "run_times": {"relaxation_and_ground_state": ["The learned potential PET-MAD, first guess at the structure, which DFT may not use (10 atoms): 17 s on 4 vCPUs (AMD EPYC).", "r²SCAN+rVV10 single point, 6 runs (10 atoms): from 11 s (128 k-points, light settings) to 26 s (128 k-points, spin-polarised, light settings) on 4 vCPUs (AMD EPYC), summing to 1.7 min.", "r²SCAN+rVV10 single point, 3 runs (20 atoms, spin-polarised, light settings): from 14 s to 36 s (both of those: 64 k-points) on 16 vCPUs, summing to 69 s.", "r²SCAN+rVV10 relaxation, 2 runs (10 atoms): 12 s (128 k-points, 5 steps) and 15 s (256 k-points, 2 steps) on 16 vCPUs (AMD EPYC).", "r²SCAN+rVV10 single point with band energies (10 atoms, 144 k-points, bands at 91 k-points): 13 s on 16 vCPUs (AMD EPYC).", "r²SCAN+rVV10 single point with density of states (10 atoms, 49 k-points, 392-point k-mesh for the density of states): 8 s on 16 vCPUs (AMD EPYC).", "r²SCAN+rVV10+SOC single point with density of states (10 atoms, 49 k-points, 392-point k-mesh for the density of states): 27 s on 16 vCPUs (AMD EPYC).", "Together these used 46 vCPU-minutes."]}}